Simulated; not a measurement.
{"formula": "Ba5(PO4)3F", "space_group": "P6_3/m", "property": "effective masses", "method": {"name": "r²SCAN without spin–orbit coupling or phonons, as the bare bands' conductivity masses, averaged over each edge's carriers at 300 K", "program": "The DFT code and BoltzTraP2 26.3.1", "known_error": "We have no test on bands as narrow as its holes', whose masses depend strongly on the functional, and whose real carriers often hop as small polarons, while in our tests the electrons' masses of 12 semiconductors were 8% off HSE06's."}, "notes": ["A carrier's mass is the harmonic mean over directions.", "The distance to the next band is the least at one k-point, among the states within 0.1 eV of the edge.", "Values are capped at 50 mₑ. A heavier mass is only rough, and the interpolation's noise can make it far too light.", "The remaining notes are on the crystal's structure and ground state.", "The gap in r²SCAN is typically 20 to 30% too narrow, by our tests."], "values": {"electron_mass_mₑ": 0.53, "electron_masses_by_direction_mₑ": {"in the ab plane": 0.55, "along c": 0.5}, "electron_density_of_states_mass_mₑ": 0.52, "effective_density_of_conduction_states_at_300_K_per_cm3": 9.5e+18, "conduction_bottom_at": "Γ", "distance_to_the_next_conduction_band_eV": 0.62, "hole_mass_mₑ": 11, "hole_masses_by_direction_mₑ": {"in the ab plane": "over 50", "along c": 4.0}, "hole_density_of_states_mass_mₑ": 12, "effective_density_of_valence_states_at_300_K_per_cm3": 9.8e+20, "valence_top_at": "M", "distance_to_the_next_valence_band_eV": 0.0}, "structure": {"cell": {"a": 10.186, "c": 7.757}, "sites": [["Ba", "4f", "1/3", "2/3", 0.0001], ["Ba", "6h", 0.2597, 0.0193, 0.25], ["P", "6h", 0.0339, 0.6317, 0.25], ["O", "6h", 0.1194, 0.5417, 0.25], ["O", "6h", 0.4797, 0.3406, 0.25], ["O", "12i", 0.0812, 0.734, 0.0881], ["F", "2a", 0, 0, 0.25]], "relaxed_in": "r²SCAN", "starting_structure": "a calculated one from the Alexandria database"}, "ground_state": {"method": "r²SCAN", "program": "dft", "energy_above_hull_meV_per_atom": 0, "magnetic_order": "none"}, "notes_on_the_results": {"notes": ["Holes, whose edge lies at M: 65 mₑ in the ab plane and 4.00 along c, with a harmonic mean of 10.7. Their density-of-states mass, with all bands and valleys, is 11.5 mₑ. At the edge's own wavevector, the next band lies 0.06 eV lower. Among the states within 0.1 eV of the edge, that vertical distance falls to zero."]}, "run_times": {"this_property": ["r²SCAN single point with band energies, 5 runs (42 atoms, 3×3×3 k-mesh): from 17 s (bands at 16 k-points) to 1.8 min (bands at 320 k-points) on 16 vCPUs (AMD EPYC), summing to 4.6 min.", "BoltzTraP2, band interpolation and Boltzmann transport (42 atoms, 19 bands, 93 irreducible k-points): 7 s on 4 vCPUs (AMD EPYC).", "Together these used 75 vCPU-minutes."]}}